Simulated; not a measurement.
{"material": "amorphous Zn₅₂Ga₄₈ oxide", "family": "amorphous oxide semiconductors", "design": {"base": "Zn", "second": "Ga", "second_percent": 48, "third": null, "third_percent": 0, "fourth": null, "fourth_percent": 0}, "nominal_atomic_percent": {"Ga": 21.43, "O": 55.36, "Zn": 23.21}, "method": "One cell of this glass, which learned potentials quenched from the melt and DFT then relaxed. One cell's values scatter about the glass's. Springs kept the hot anions from pairing. So fast a quench leaves more disorder than a real glass has, and the composition may really crystallise or unmix. VASP then calculated the cells in r²SCAN+rVV10 at one k-point, without spin. A cell counts as relaxed if no force is over 0.15 eV/Å. A learned potential proposes how the ions follow a strain or a field, and directions in which it slides are pinned. That can leave one cell's modulus a fifth too high. The moduli are Voigt's averages, an upper bound. Neighbours are counted within 1.32 times the cation's usual distance to its three nearest anions, and their means are over the cations. The mean bond length averages each kind of bond's median. The formation energy is from the elements' crystals and molecules, whose runs had their own cutoff and k-meshes, with no correction. The electrons' responses are plain r²SCAN's. ε∞ is from our DFT code, by perturbation theory on a 3×3×3 mesh, with the cells as VASP had relaxed them. The ions' part of κ is VASP's, with Born charges from a finite field at one k-point. The spectrum is VASP's, of independent electrons on a 3×3×3 mesh, with the empty bands raised by HSE06's shift. Tauc's line is fitted where α is 30,000 to 200,000 per cm, and no gap is given where it ends well below the cells' lowest transitions. The index is at 633 nm, from our DFT code's ε∞, with that spectrum's dispersion.", "check_against_measurements": {"summary": "Against measurements on dense films and bulk glasses of oxides and oxynitrides, this method's mean error, and its root-mean-square error in a change, were: density 1% low and 5% (45 cases); Young's modulus 18% low and 21% (29 cases); index 1% high and 3% (34 cases); dielectric constant κ 3% low and 37% (76 cases); Tauc gap 13% low and 23% (31 cases, and 1 with no value). Over amorphous materials of all sorts, they were 1% high and 2% for 50 bond lengths, and 1% high and 13% for 53 coordination numbers. No formation energy or thermal conductivity was compared. Those cases had ε∞ from VASP's finite field at one k-point, so the index and κ with our DFT code's ε∞ haven't been compared with measurements.", "properties": {"density": {"bar": "met", "least_change_taken_as_resolved": "12%"}, "Young's modulus": {"bar": "missed, with an error in a change of 21% (23% among films), against a bar of 11% and 64% for predicting no change", "least_change_taken_as_resolved": "26%"}, "refractive index": {"bar": "missed, with an error in a change of 4.1% among films, against a bar of 3.5% and 19% for predicting no change", "least_change_taken_as_resolved": "7%"}, "dielectric constant κ": {"bar": "missed, with an error in a change of 37% (45% among films), against a bar of 15% and 90% for predicting no change", "least_change_taken_as_resolved": "57%"}, "mean bond length": {"bar": "missed, with an error in a change of 2.7% among films, against a bar of 2% and 22% for predicting no change", "least_change_taken_as_resolved": "4%"}, "mean coordination number": {"bar": "missed, with an error in a change of 13% (15% among films), against a bar of 10% and 69% for predicting no change", "least_change_taken_as_resolved": "17%"}}}, "atoms_in_the_cell": {"Ga": 22, "O": 57, "Zn": 24}, "density_g_per_cm3": 5.181, "youngs_modulus_gpa": 88.834, "mean_coordination": 4.239, "mean_bond_length_angstrom": 1.921, "formation_energy_ev_per_atom": -1.796, "static_dielectric_constant": 13.112, "refractive_index": 1.956, "bulk_modulus_gpa": 81.385, "shear_modulus_gpa": 33.698, "electronic_dielectric_constant": 3.685, "hse06_gap_between_levels_at_gamma_ev": 3.149, "failures": [], "structure_from_the_learned_potential": {"cubic_cell_side_angstrom": 10.915, "positions_angstrom": {"Ga": [[7.484, 4.409, 5.323], [10.396, 7.624, 1.03], [5.28, 1.351, 4.533], [3.451, 9.955, 5.205], [10.202, 6.072, 4.996], [10.855, 8.573, 4.061], [1.936, 4.77, 3.752], [6.854, 4.301, 1.454], [5.237, 1.667, 7.786], [0.231, 2.087, 8.577], [2.762, 0.633, 9.855], [8.003, 10.691, 3.916], [2.494, 2.076, 4.777], [0.548, 5.146, 8.032], [6.444, 1.1, 1.602], [4.403, 6.611, 0.594], [6.032, 4.816, 8.315], [1.291, 2.415, 1.198], [6.36, 7.922, 9.105], [5.355, 9.188, 3.191], [1.634, 7.906, 6.776], [7.541, 10.082, 7.163]], "O": [[0.952, 0.631, 9.447], [6.361, 8.639, 7.421], [5.84, 4.572, 4.593], [9.433, 7.468, 3.813], [5.194, 10.713, 1.747], [1.838, 6.468, 7.899], [5.303, 8.037, 1.599], [6.833, 1.293, 3.518], [0.666, 7.354, 5.308], [8.194, 4.239, 2.768], [3.368, 9.404, 3.378], [3.332, 8.463, 6.248], [2.714, 7.188, 0.995], [9.401, 2.432, 8.975], [6.68, 9.236, 10.382], [6.945, 0.917, 7.542], [8.63, 2.938, 5.318], [0.861, 9.352, 7.517], [2.663, 3.863, 5.224], [3.407, 5.217, 10.357], [3.01, 10.18, 0.16], [7.366, 4.111, 7.252], [10.869, 5.848, 0.733], [4.121, 0.593, 8.688], [8.626, 7.18, 0.807], [2.589, 0.541, 5.775], [0.817, 2.35, 4.078], [8.158, 9.749, 5.468], [0.115, 5.055, 3.671], [9.988, 5.914, 8.821], [3.807, 1.784, 3.422], [1.41, 0.657, 1.851], [9.277, 0.748, 3.096], [4.999, 3.333, 8.695], [5.76, 7.659, 4.429], [2.219, 3.947, 2.009], [8.826, 9.981, 8.495], [5.764, 2.777, 1.389], [2.808, 2.227, 0.049], [10.715, 9.034, 10.794], [1.344, 3.609, 8.717], [10.674, 4.823, 6.387], [4.934, 2.305, 6.053], [4.679, 7.539, 9.822], [7.821, 1.026, 0.422], [7.864, 4.237, 10.868], [7.269, 9.336, 2.91], [3.114, 6.177, 3.742], [7.101, 6.225, 8.975], [5.318, 5.344, 1.669], [8.351, 6.065, 5.639], [0.409, 10.171, 4.64], [0.632, 8.437, 2.328], [10.493, 2.941, 1.063], [10.824, 1.634, 6.821], [4.782, 5.784, 7.233], [5.233, 10.43, 4.833]], "Zn": [[3.308, 0.182, 2.165], [10.659, 3.079, 5.522], [0.213, 0.653, 3.378], [8.906, 5.769, 10.393], [3.521, 6.386, 8.746], [8.93, 2.592, 10.819], [10.038, 4.618, 2.034], [2.498, 7.739, 2.796], [7.719, 7.874, 4.587], [1.807, 5.54, 0.559], [4.007, 3.291, 1.732], [4.764, 9.41, 0.136], [4.412, 4.286, 5.895], [0.732, 10.892, 6.406], [1.21, 9.834, 0.83], [8.615, 5.735, 7.561], [3.202, 3.507, 9.499], [8.599, 2.486, 3.388], [8.373, 2.315, 7.341], [5.061, 6.03, 3.538], [5.094, 7.579, 6.28], [7.248, 8.342, 1.215], [7.986, 10.667, 10.008], [10.703, 9.684, 9.015]]}}, "structure_relaxed_by_dft": {"cubic_cell_side_angstrom": 10.877, "positions_angstrom": {"Ga": [[7.466, 4.366, 5.175], [10.31, 7.607, 1.049], [5.288, 1.376, 4.512], [3.42, 9.951, 5.202], [10.138, 6.053, 4.956], [10.817, 8.554, 4.05], [1.915, 4.773, 3.751], [6.812, 4.288, 1.492], [5.23, 1.654, 7.758], [0.208, 2.086, 8.548], [2.742, 0.625, 9.832], [7.996, 10.646, 3.904], [2.519, 2.099, 4.813], [0.551, 5.13, 8.017], [6.433, 1.081, 1.591], [4.367, 6.586, 0.586], [6.049, 4.784, 8.261], [1.27, 2.427, 1.244], [6.38, 7.885, 9.08], [5.32, 9.168, 3.19], [1.642, 7.866, 6.737], [7.525, 10.042, 7.127]], "O": [[0.933, 0.615, 9.396], [6.346, 8.604, 7.392], [5.778, 4.521, 4.523], [9.395, 7.456, 3.742], [5.159, 10.671, 1.731], [1.855, 6.426, 7.854], [5.258, 7.998, 1.602], [6.85, 1.295, 3.503], [0.644, 7.31, 5.289], [8.135, 4.241, 2.842], [3.342, 9.401, 3.373], [3.333, 8.439, 6.229], [2.673, 7.178, 0.97], [9.343, 2.471, 8.938], [6.673, 9.207, 10.358], [6.927, 0.919, 7.445], [8.62, 2.891, 5.239], [0.869, 9.299, 7.51], [2.63, 3.895, 5.253], [3.391, 5.195, 10.314], [2.97, 10.114, 0.155], [7.347, 4.076, 7.151], [10.815, 5.84, 0.723], [4.144, 0.571, 8.702], [8.547, 7.107, 0.838], [2.593, 0.578, 5.839], [0.851, 2.346, 4.056], [8.188, 9.686, 5.447], [0.081, 5.002, 3.662], [9.96, 5.936, 8.783], [3.798, 1.809, 3.414], [1.409, 0.657, 1.845], [9.309, 0.683, 3.067], [5.014, 3.31, 8.686], [5.726, 7.634, 4.41], [2.208, 3.959, 2.009], [8.811, 9.946, 8.457], [5.747, 2.753, 1.372], [2.778, 2.223, 0.06], [10.549, 9.065, 10.797], [1.354, 3.583, 8.678], [10.571, 4.803, 6.39], [4.879, 2.313, 6.037], [4.683, 7.512, 9.782], [7.846, 0.999, 0.456], [7.846, 4.231, 0.006], [7.232, 9.31, 2.898], [3.075, 6.192, 3.74], [7.115, 6.181, 8.946], [5.248, 5.298, 1.669], [8.29, 6.044, 5.563], [0.55, 10.1, 4.663], [0.622, 8.44, 2.307], [10.414, 2.931, 1.122], [10.715, 1.628, 6.789], [4.791, 5.77, 7.208], [5.22, 10.411, 4.826]], "Zn": [[3.291, 0.201, 2.148], [10.625, 3.081, 5.468], [0.276, 0.617, 3.418], [8.828, 5.77, 10.311], [3.523, 6.366, 8.709], [8.893, 2.585, 10.785], [9.948, 4.651, 2.012], [2.481, 7.744, 2.77], [7.684, 7.83, 4.562], [1.784, 5.519, 0.546], [4.0, 3.301, 1.734], [4.739, 9.375, 0.118], [4.398, 4.298, 5.887], [0.728, 10.866, 6.437], [1.164, 9.812, 0.825], [8.639, 5.615, 7.475], [3.215, 3.479, 9.466], [8.662, 2.442, 3.3], [8.384, 2.285, 7.248], [5.014, 6.022, 3.525], [5.086, 7.558, 6.262], [7.201, 8.303, 1.229], [8.034, 10.598, 10.015], [10.669, 9.609, 8.993]]}}, "run_times": ["r²SCAN response to a field in our DFT code, 4 runs (101 to 103 atoms): 26 to 33 s each on one H100."]}